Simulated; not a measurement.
{"formula": "Pd7Cu4Sn", "space_group": "P-3m1", "property": "electric field gradients and quadrupole couplings", "method": {"name": "r²SCAN", "program": "our DFT code", "known_error": "In our tests on 74 crystals, 83 quadrupole couplings of various elements lay typically 10% from the measured ones, and within 25% four times in five, though small ones can be far off."}, "notes": ["The gradients are for atoms at rest. Vzz is the tensor's principal value of largest size. A coupling is the size of eQVzz/h, for the isotope's tabulated quadrupole moment Q (Stone, IAEA, INDC(NDS)-0833, 2021). A site's number counts its element's sites in the structure's order.", "Spin–orbit coupling is left out, which can move the gradients at and beside Sn. In our tests it moved some heavy elements' by next to nothing, and Bi's in Bi₂Se₃ by over half."], "caution": "Some of these results are doubtful; see the notes after them.", "values": {"sites": {"Pd1": {"Vzz_1e21_V_per_m2": 0.39, "asymmetry": 0.0, "isotope": "105Pd", "quadrupole_coupling_size_MHz": 6.28, "highest_NQR_line_MHz": 1.88}, "Pd2": {"Vzz_1e21_V_per_m2": 3.37, "asymmetry": 0.0, "isotope": "105Pd", "quadrupole_coupling_size_MHz": 53.7, "highest_NQR_line_MHz": 16.1}, "Pd3": {"Vzz_1e21_V_per_m2": null}, "Pd4": {"Vzz_1e21_V_per_m2": -2.54, "asymmetry": 0.0, "isotope": "105Pd", "quadrupole_coupling_size_MHz": 40.5, "highest_NQR_line_MHz": 12.2}, "Cu1": {"Vzz_1e21_V_per_m2": 1.54, "asymmetry": 0.0, "Vzz_axis": "along c (towards a neighbouring Cu)", "isotope": "63Cu", "quadrupole_coupling_size_MHz": 8.17, "highest_NQR_line_MHz": 4.08}, "Cu2": {"Vzz_1e21_V_per_m2": 0.6, "asymmetry": 0.0, "Vzz_axis": "along c (along its bonds to Cu and Pd)", "isotope": "63Cu", "quadrupole_coupling_size_MHz": 3.21, "highest_NQR_line_MHz": 1.61}, "Sn": {"Vzz_1e21_V_per_m2": -4.14, "asymmetry": 0.0}}}, "structure": {"cell": {"a": 4.315, "c": 10.639}, "sites": [["Pd", "1a", 0, 0, 0], ["Pd", "2c", 0, 0, 0.2547], ["Pd", "2d", "1/3", "2/3", 0.1486], ["Pd", "2d", "1/3", "2/3", 0.4117], ["Cu", "2d", "1/3", "2/3", 0.6799], ["Cu", "2d", "1/3", "2/3", 0.9101], ["Sn", "1b", 0, 0, 0.5]], "relaxed_in": "r²SCAN", "starting_structure": "a calculated one from the Alexandria database"}, "ground_state": {"method": "r²SCAN", "program": "our DFT code", "energy_above_hull_meV_per_atom": 66, "magnetic_order": "none"}, "notes_on_the_results": {"notes": ["In 10²¹ V/m², Vzz comes out as −0.02 (asymmetry 0.00) at Pd3. That isn't given as a value, since it changes much with the k-points.", "By Löwdin's projections, Cu1's d orbitals hold 9.79 electrons, and dxy + dx²−y² − (dxz + dyz)/2 − dz² is 0.00, with z along the axis of Vzz; Cu2's d orbitals hold 9.77 electrons, and dxy + dx²−y² − (dxz + dyz)/2 − dz² is 0.00, with z along the axis of Vzz. These counts move charge from anions to cations, so they compare only between sites with like neighbours, and to about 0.03 electron. A positive imbalance makes Vzz more positive, but uneven p orbitals, which aren't counted, often outweigh it.", "The gradient at Pd1, Pd2 and Pd4 is what is left of large parts that cancel. In our repeats of gradients over 0.3 × 10²¹ V/m² that passed our other checks, our DFT code's and VASP's sizes differed by over a quarter at 3 of 36 sites of Pd and 12 of 55 of Pt.", "At Pd1, Pd2, Pd4 and Sn, a coarser mesh of k-points may change the gradient by up to a quarter, or by 0.04 × 10²¹ V/m² where it is small."]}, "run_times": {"this_property": ["Our DFT code, r²SCAN single point with electric field gradients (12 atoms, 1,125 k-points): 11 s on 16 vCPUs (AMD EPYC).", "Our DFT code, r²SCAN single point with electric field gradients (12 atoms, 576 k-points): 45 s on 4 vCPUs (Intel Xeon).", "Our DFT code, r²SCAN single point (12 atoms, 576 k-points): 65 s on 4 vCPUs (Intel Xeon).", "Together these used 10 vCPU-minutes."]}}